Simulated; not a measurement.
{"formula": "BaZn2Si2O7", "space_group": "Cmcm", "property": "core-level binding energy in X-ray photoemission", "of": {"line": "O 1s"}, "method": {"name": "HSE06 without the valence electrons' spin–orbit coupling, with a core electron taken out of one atom in a supercell of 96 atoms, and the valence electrons relaxed (ΔSCF)", "program": "dft", "known_error": "In our tests without moments, this calculation in HSE06 missed 25 measured lines of B to Ti by 0.45 eV on average, mostly on the low side."}, "notes": ["The hole leaves the supercell charged. The DFT code adds 0.63 eV for its periodic images, with the electrons' permittivity of 2.8 to 3.0 that it gives in r²SCAN.", "Counted from the valence band's top, an energy tells as much of that top as of the atom's charge, and a spectrum that is counted from the Fermi level would lie higher.", "The sites of O are numbered as the structure lists them, and a value without a site is the mean over its atoms.", "The energies are the calculation's own, with no measured line to set their scale. In the supercell, the DFT code's search for a lower state of the electrons was off. Satellites, vibrations and surfaces are left out.", "The remaining notes are on the crystal's structure and ground state.", "The gap in r²SCAN is typically 20 to 30% too narrow, by our tests."], "structure": {"cell": {"a": 12.96, "b": 7.838, "c": 6.625}, "sites": [["Ba", "4c", 0, 0.2335, 0.25], ["Zn", "8e", 0.2747, 0, 0], ["Si", "8g", 0.1187, 0.7962, 0.25], ["O", "4c", 0, 0.881, 0.25], ["O", "8g", 0.1929, 0.9663, 0.25], ["O", "16h", 0.1317, 0.3104, 0.5445]], "relaxed_in": "r²SCAN", "starting_structure": "a calculated one from the Materials Project"}, "values": {"binding_energy_from_the_valence_band_top_eV": 527.49, "binding_energy_from_the_valence_band_top_by_site_eV": {"O1": 528.49, "O2": 527.7, "O3": 527.14}, "counted_from": "the valence band's top"}, "ground_state": {"method": "r²SCAN", "program": "dft", "energy_above_hull_meV_per_atom": 0, "magnetic_order": "none"}, "notes_on_the_results": {"notes": ["The same calculation in plain r²SCAN gives a mean of 529.08 eV. Part of that difference is the core's own, and alike in all of the element's crystals.", "The remaining notes are on the crystal's structure and ground state.", "The crystal's relaxation began in space group Cmc2_1 with 24 atoms in the primitive cell, and ended within 0.03 Å of the higher symmetry of space group Cmcm."]}, "run_times": {"this_property": ["HSE06 single point (24 atoms, 16 k-points): 18 s on 16 vCPUs (AMD EPYC).", "r²SCAN DFPT permittivity and Born charges with their ground state (24 atoms, 36 k-points, further k-points of its own for the field's response): 21 s on 16 vCPUs (AMD EPYC).", "pydefect, image-charge correction: 2 s on 4 vCPUs (AMD EPYC).", "HSE06 ΔSCF core-level binding energy from a ground state and a spin-polarised core-hole run, 3 runs (96 atoms, 4 k-points): 27 to 39 min each on 32 vCPUs, summing to 96 min.", "r²SCAN single point (24 atoms, 16 k-points): 11 s on 4 vCPUs (AMD EPYC).", "r²SCAN ΔSCF core-level binding energy from a ground state and a spin-polarised core-hole run, 3 runs (96 atoms, 4 k-points): 78 s to 1.9 min each on 16 vCPUs (AMD EPYC), summing to 4.5 min.", "Together these used 52 vCPU-hours."]}}